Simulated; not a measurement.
{"formula": "In8SbAs7", "space_group": "F-43m", "property": "Raman spectrum", "method": {"name": "harmonic modes at Γ, from force constants by displacements in r²SCAN+rVV10", "program": "The DFT code, with our own scripts for the modes and their symmetries", "known_error": "In our tests on 8 metals, half of 23 measured Raman lines were met within 2.1%, but three were 13 to 15% off."}, "notes": ["Only a few kinds of bond are examined in naming a mode's motion, so it may also stretch others.", "The lines' areas aren't calculated.", "The k-points can move a metal's low modes far: in our tests a denser mesh raised one by half in one metal, and made a large imaginary one real in another.", "The values leave out spin–orbit coupling."], "caution": "Some of these results are doubtful; see the notes after them.", "structure": {"cell": {"a": 12.278}, "sites": [["In", "16e", 0.1295, 0.1295, 0.1295], ["In", "16e", 0.6247, 0.6247, 0.6247], ["Sb", "4a", 0, 0, 0], ["As", "4b", 0.5, 0.5, 0.5], ["As", "24g", 0.5005, 0.25, 0.25]], "relaxed_in": "r²SCAN+rVV10", "starting_structure": "an ordered model of a disordered alloy, made by putting other elements into a structure from the Materials Project or the Crystallography Open Database and relaxing it with the learned potential PET-OMat"}, "values": {"lines_allowed_by_symmetry": 14, "strongest_line_cm-1": null, "strongest_line_percent_of_area": null, "strongest_line_efficiency_1e-9_per_cm_per_sr": null, "total_efficiency_1e-9_per_cm_per_sr": null, "lines": [{"frequency_cm-1": 38, "symmetry": "T2", "kinetic_energy_and_motion": "In 57%, Sb 27%, As 16%"}, {"frequency_cm-1": 41, "symmetry": "E", "kinetic_energy_and_motion": "In 65%, As 35%"}, {"frequency_cm-1": 51, "symmetry": "T2", "kinetic_energy_and_motion": "In 69%, As 28%"}, {"frequency_cm-1": 147, "symmetry": "T2", "kinetic_energy_and_motion": "In 83%"}, {"frequency_cm-1": 152, "symmetry": "A1", "kinetic_energy_and_motion": "In 88%"}, {"frequency_cm-1": 165, "symmetry": "E", "kinetic_energy_and_motion": "In 100%"}, {"frequency_cm-1": 170, "symmetry": "A1", "kinetic_energy_and_motion": "In 99%"}, {"frequency_cm-1": 185, "symmetry": "T2", "kinetic_energy_and_motion": "Sb 47%, As 29%, In 24%; stretches In–Sb"}, {"frequency_cm-1": 198, "symmetry": "T2", "kinetic_energy_and_motion": "As 82%; stretches In–As"}, {"frequency_cm-1": 205, "symmetry": "A1", "kinetic_energy_and_motion": "As 87%; stretches In–As"}, {"frequency_cm-1": 205, "symmetry": "T2", "kinetic_energy_and_motion": "As 68%, In 27%; stretches In–As"}, {"frequency_cm-1": 208, "symmetry": "T2", "kinetic_energy_and_motion": "As 64%, In 35%; stretches In–As"}, {"frequency_cm-1": 210, "symmetry": "E", "kinetic_energy_and_motion": "As 65%, In 35%; stretches In–As"}, {"frequency_cm-1": 212, "symmetry": "T2", "kinetic_energy_and_motion": "As 66%, In 34%; stretches In–As"}], "optical_modes_by_where_symmetry_allows_them": {"Raman": "3A1 + 3E", "Raman and infrared": "8T2", "neither Raman nor infrared": "4T1"}}, "ground_state": {"method": "r²SCAN+rVV10", "program": "dft", "energy_above_hull_meV_per_atom": 12, "magnetic_order": "none"}, "notes_on_the_results": {"notes": ["In r²SCAN+rVV10 the crystal has no gap, so any laser would be in resonance.", "A separate calculation of its harmonic spectrum, by frozen waves, found no imaginary mode at its own wavevectors.", "The remaining notes are on the crystal's structure and ground state.", "The ground state's bands, in r²SCAN+rVV10, touch or overlap only slightly, and that functional can close a real gap."]}, "run_times": {"this_property": ["r²SCAN+rVV10 finite-difference Γ-point phonons with their ground state (16 atoms, 6×6×6 k-mesh): 6.2 min on 16 vCPUs (AMD EPYC)."]}}